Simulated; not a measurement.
{"formula": "ZrTiPd", "space_group": "I4mm", "property": "Bader charges", "method": {"name": "r²SCAN, with Bader's analysis of the density", "program": "our DFT code", "known_error": "In our tests on over 100 crystals, our DFT code's and VASP's mean charges of an element differed by 0.01 e in the median, and by about 0.3 e at most, in perchlorates, where our DFT code's match a calculation with all the electrons."}, "notes": ["A Bader charge is not an oxidation state: in a salt it's usually smaller, and in an alloy it also counts how the atoms share the space.", "Our own script averages the atoms' charges, and gives any maximum of the density on a bond between two like atoms of a non-metal or metalloid to those atoms.", "Electrons between the atoms, as in an electride, count as an atom's unless the density has a maximum there."], "values": {"mean_charges_e": {"Zr": 0.56, "Ti": 0.92, "Pd": -1.48}, "mean_basin_volumes_Å3": {"Zr": 18.8, "Ti": 12.8, "Pd": 22.4}}, "structure": {"cell": {"a": 3.181, "c": 10.676}, "sites": [["Zr", "2a", 0, 0, 0], ["Ti", "2a", 0, 0, 0.3187], ["Pd", "2a", 0, 0, 0.6783]], "relaxed_in": "r²SCAN", "starting_structure": "a calculated one from the Alexandria database"}, "ground_state": {"method": "r²SCAN", "program": "our DFT code", "energy_above_hull_meV_per_atom": 24, "magnetic_order": "none"}, "run_times": {"this_property": ["Our DFT code, r²SCAN single point with Bader charges (3 atoms, 3,888 k-points): 28 s on 4 vCPUs (AMD EPYC)."]}}